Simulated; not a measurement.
{"property": "XPS core-level shifts at a defect", "host": "zinc-blende BAs", "formula": "BAs", "space_group": "F-43m", "defect": "As on a site of B next to As on a site of B", "symbol": "As_B–As_B(0)", "charge": 0, "series": ["Core-level shifts of the host's atoms around native defects in zinc-blende BAs"], "method": "Every value is calculated by DFT, and not measured, in the plane-wave PAW program VASP 6.6.1. The cell has 216 sites, on a lattice from r²SCAN in our DFT code, with one mean-value k-point, a cutoff of 320 eV and the PAW files As_GW and B_GW. The start is the lowest state of this charge in an earlier search of many sites, shapes and spins, in r²SCAN and HSE06. Its relaxation is in the meta-GGA r²SCAN, as a closed shell. That state's bonds, charges and core levels are used to choose at most three atoms, within 5.5 Å of the defect. On that structure, r²SCAN, the screened hybrid HSE06 and the GGA PBEsol give each one's binding energy as the difference of two total energies (ΔSCF), without and with a whole core hole. Its electron leaves the cell, the valence electrons relax, and the atoms and the other core electrons are held. The hole has no spin, and there is no spin–orbit coupling. Such an energy holds a constant of the PAW file, so only its shift is given, from a reference in the same supercell. Our own code aligns each cell with the perfect one by its far atoms' core levels, and takes out the potential of a charged defect's images, as Kumagai and Oba's point charges (Phys. Rev. B 89, 195205) in the crystal's calculated static permittivity. The warm-ups start from neutral atoms' density, which in a charged cell draws a harmless warning from VASP's mixer (BRMIX).", "definitions": "A positive shift is to a higher binding energy. It's that between two peaks of one sample, with one Fermi level, in the limit of few defects. A defect that moves the Fermi level also moves all the peaks together, which isn't counted. A charged defect's own potential is counted, with no screening by free carriers or by a nearby defect of the other sign. The initial-state part is from the Kohn–Sham core level in the ground state, and the screening part is the rest, which is negative where the electrons screen the hole better than at the reference. The final state is the one that an SCF with a closed shell reached, and there are no satellites, widths or intensities. Few atoms lie beside a dilute defect, so a shift doesn't show that its peak could be seen. A small v is a vacancy.", "lab_check": "This method missed its lab check, whose mark was a mean miss of 25%. On 36 shifts of a host's atom with one or two known bonds changed, r²SCAN's mean miss was 0.63 eV, or 56% of the measured shifts' mean size (59% in HSE06 and 52% in PBEsol). Of the 34 that were measured at 0.3 eV or more, it gave 33 the right sign and 1 almost no shift, but it gave the smaller shift of Si–H in silicon the wrong sign. All are lines of O, C, Si, Ge or As, so no metal's line was checked, and none was measured at a lone defect in a bulk crystal. They are of the same bond at a surface, at an interface or in a film, where its strain, screening and charge differ. Our shift was too large in 13 of the 14 where our defect was charged (mostly O–H), and too small in 15 of the 22 where it was neutral. On 6 shifts between two forms of a guest, mostly in heavily doped or implanted samples, r²SCAN's mean miss was 2.55 eV (89%), with every sign right. Most of that miss is from two shifts in SiO₂ between forms of opposite charge, which it made about 2.5 times too large.", "known_error": "In our tests in r²SCAN, a cell about twice as large moved 35 shifts at 16 charged defects by a mean 0.02 eV (1.5% of their mean size) and at most 0.08, and 12 shifts at 6 neutral ones by a mean 0.04 eV (6%) and at most 0.15, at a deep defect in silicon. A cutoff of 600 eV with harder PAW files for the light elements moved 20 shifts by a mean 0.01 eV (0.7%). Like atoms' core levels in the perfect cells differ by up to 0.04 eV, and mostly by under 0.01, so a shift of under 0.1 eV means little. Searching 61 defects again, with three times the random moves, found a lower state at 7 of their 183 stable charges (4%).", "notes": ["With one k-point, atoms that should be alike beside a deep defect in silicon can differ in their places and shifts, and the most shifted of them is the one given. This host has shown the same error.", "This PAW file for As freezes the shallow 3d shell that holds the hole, which can put its shifts off, above all beside O or F. ", "In our test on one pair of gas molecules, the frozen core of this PAW file for B made the B 1s shift 7% larger than all-electron ΔSCF's in PySCF."], "lines": [{"line": "As 3d", "atom": "As1", "which": "part of the defect itself, on no site of As's own or sharing one", "neighbours_in_r²SCAN": "5 As at 2.36 to 2.64 Å", "against": "the line of As in the perfect crystal", "shift_eV": {"r²SCAN": -0.45, "HSE06": -0.42, "PBEsol": -0.41}, "agreement_between_methods": "The three methods agree on the sign. They span 0.04 eV, or 9% of their mean size.", "parts_in_r²SCAN_eV": {"initial_state": 0.16, "screening": -0.61}, "alignment_and_images_included_in_r²SCAN_eV": 0.1, "reference_sites_in_r²SCAN": [{"neighbours": "4 B at 2.07 Å"}]}, {"line": "As 3d", "atom": "As5", "which": "of the As at and around the defect, the one with the largest initial-state shift, which is bonded to the defect's own As", "neighbours_in_r²SCAN": "2 B at 1.97 Å and 4 As at 2.39 to 2.79 Å", "against": "the line of As in the perfect crystal", "note": "With the hole the far atoms feel only part of the charge that they do of a hole in the perfect crystal (72% in r²SCAN, 74% in HSE06 and 69% in PBEsol). So some charge may have fallen towards that hole, or another final state may lie close by, and this shift is less sure.", "shift_eV": {"r²SCAN": -1.49, "HSE06": -1.56, "PBEsol": -1.31}, "agreement_between_methods": "The three methods agree on the sign. They span 0.25 eV, or 17% of their mean size.", "parts_in_r²SCAN_eV": {"initial_state": -0.84, "screening": -0.65}, "alignment_and_images_included_in_r²SCAN_eV": 0.1, "reference_sites_in_r²SCAN": [{"neighbours": "4 B at 2.07 Å"}]}, {"line": "B 1s", "atom": "B15", "which": "of the B at and around the defect, the one with the largest initial-state shift, which is on or near a site of its own, 3.5 Å from the nearest part of the defect", "neighbours_in_r²SCAN": "4 As at 2.05 to 2.09 Å", "against": "the line of B in the perfect crystal", "shift_eV": {"r²SCAN": 0.11, "HSE06": 0.12, "PBEsol": 0.1}, "agreement_between_methods": "The three methods don't settle the sign, as at least one is within 0.1 eV of zero. They span 0.02 eV, or 18% of their mean size.", "parts_in_r²SCAN_eV": {"initial_state": 0.16, "screening": -0.05}, "alignment_and_images_included_in_r²SCAN_eV": 0.1, "reference_sites_in_r²SCAN": [{"neighbours": "4 As at 2.07 Å"}]}], "structure_in_r²SCAN": {"shape": "One As lies 0.37 Å from a 4-fold site of B, with 5 As at 2.36 to 2.64 Å. One As lies 0.42 Å from a 4-fold site of B, with 5 As at 2.39 to 2.64 Å. Those two atoms are 2.64 Å apart. Of the host's other atoms, these have drawn together: As–As from 3.38 to 2.79 Å and As–As from 3.38 to 2.79 Å.", "largest_force_eV_per_Å": 0.02, "triplet_above_the_closed_shell_at_this_structure_and_k_point_eV": 0.74, "nearest_and_most_shifted_atoms": {"columns": "atom, x, y and z (Å from the defect's middle), and initial-state shift (eV; As 3d and B 1s) from its own site in the perfect crystal, or for one of the defect's own atoms from its reference", "rows": ["As1 0.098 -0.928 0.931 +0.16", "As2 -0.097 0.928 -0.931 +0.04", "As3 1.345 -2.581 -0.205 +0.24", "As4 1.349 0.207 2.583 +0.23", "As5 -2.081 -0.239 0.240 -0.84", "As6 1.288 2.581 0.111 +0.19", "As7 1.289 -0.114 -2.583 +0.19", "As8 -1.331 2.479 -2.480 -0.11", "As9 -1.326 -2.402 2.404 -0.14", "B10 2.439 1.296 1.226 +0.13", "B11 2.439 -1.227 -1.295 +0.12", "B12 -2.668 -1.256 -1.342 -0.13", "B13 -2.670 1.344 1.257 -0.12", "B14 -0.059 -1.202 -3.664 +0.11", "B15 -0.065 1.269 3.609 +0.16", "B16 -0.060 3.667 1.199 +0.11", "As17 3.526 0.028 -0.028 +0.18"]}, "primitive_cell_Å": ["2.3922 -2.3922 0.0000", "-2.3922 0.0000 -2.3922", "2.3922 2.3922 0.0000"], "supercell_matrix": [[-3, 0, 3], [-3, 0, -3], [-3, -6, -3]], "nearest_image_Å": 14.4}, "run_times": ["r²SCAN relaxation in VASP, with core levels and a triplet's single point (216 atoms): 1,188 s on 16 vCPUs (Intel Xeon).", "r²SCAN relaxation of the perfect cell in VASP, with core levels (216 atoms): 388 s on 16 vCPUs (AMD EPYC).", "r²SCAN single point in VASP, and its Bader charges in critic2 (216 atoms): 219 s on 16 vCPUs (Intel Xeon).", "r²SCAN single points without a core hole and with each, in VASP, from a semilocal warm-up, 3 runs (216 atoms): 342 to 579 s each on 16 vCPUs (AMD EPYC, Intel Xeon).", "HSE06 single point without a core hole, in VASP, from a semilocal warm-up, 2 runs (216 atoms): 598 to 762 s each on 16 vCPUs (Intel Xeon).", "HSE06 single point with a core hole, in VASP, from a semilocal warm-up, 5 runs (216 atoms): 546 to 1,318 s each on 16 vCPUs (AMD EPYC, Intel Xeon).", "PBEsol single points without a core hole and with each, in VASP, from a semilocal warm-up, 3 runs (216 atoms): 157 to 283 s each on 16 vCPUs (AMD EPYC, Intel Xeon).", "PBEsol single point without a core hole, in VASP, from a semilocal warm-up (216 atoms): 89 s on 16 vCPUs (AMD EPYC)."]}